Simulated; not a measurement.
{"formula": "SiC", "space_group": "R3m", "property": "orbital make-up of the electronic states", "method": {"name": "r²SCAN, with Löwdin's projections of the states", "program": "our DFT code", "known_error": "In our tests on 61 crystals, our DFT code and VASP agreed within 0.05 eV on a centre and 1 point on a share nine times in ten, but another choice of orbitals often changes a share by 10 to 60% of itself, and typically moves a centre by 0.1 eV, or by 0.3 for an early metal's d and 0.7 for a metal's p."}, "notes": ["Our DFT code projects the states on free atoms' orbitals, made orthogonal by Löwdin's method, and our own script averages over energy, so counts and shares are approximate.", "A shell's centre is the mean energy of the middle 80% of its filled states, over all its element's atoms, and its marks are the means around their 10% and 90% points. Its count includes its share of the bonds, so a formally empty shell has one too.", "Energies are from the valence-band top, and states are counted down to −17 eV. A shell may have gaps between its marks, so its centre is a mean and needn't be a level. Weight in a distant band can pull a mark far out, and the centre too.", "The shares of the highest filled and the lowest empty state are means over any states that are degenerate with them. Those within 0.3 eV can differ, since a flatter band nearby can outweigh that state.", "The remaining notes are on the crystal's structure and ground state.", "The gap in r²SCAN is typically 20 to 30% too narrow, by our tests."], "caution": "Some of these results are doubtful; see the notes after them.", "values": {"filled_shells": {"Si 3p": {"electrons_per_atom": 2.0, "centre_eV": null, "lower_mark_eV": null, "upper_mark_eV": -1.7}, "C 2p": {"electrons_per_atom": 3.8, "centre_eV": -3.67, "lower_mark_eV": -7.7, "upper_mark_eV": -1.1}}, "shares_within_0.3_eV_of_the_valence_band_top_percent": {"C 2p": 89, "Si 3p": 7, "the rest": 4}, "shares_within_0.3_eV_of_the_conduction_band_bottom_percent": {"Si 3p": 49, "C 2p": 6, "the rest": 45}, "shares_of_the_highest_filled_state_percent": {"C 2p": 92, "Si 3p": 4, "the rest": 4}, "shares_of_the_lowest_empty_state_percent": {"Si 3p": 49, "C 2p": 4, "the rest": 47}}, "structure": {"cell": {"a": 3.078, "c": 37.774}, "sites": [["Si", "3a", 0, 0, 0], ["Si", "3a", 0, 0, 0.1334], ["Si", "3a", 0, 0, 0.2668], ["Si", "3a", 0, 0, 0.5334], ["Si", "3a", 0, 0, 0.7334], ["C", "3a", 0, 0, 0.05], ["C", "3a", 0, 0, 0.1834], ["C", "3a", 0, 0, 0.3167], ["C", "3a", 0, 0, 0.5835], ["C", "3a", 0, 0, 0.7835]], "relaxed_in": "r²SCAN", "starting_structure": "a calculated one from the Materials Project"}, "ground_state": {"method": "r²SCAN", "program": "our DFT code", "energy_above_hull_meV_per_atom": 0, "magnetic_order": "none"}, "notes_on_the_results": {"notes": ["Part of Si 3p lies far down, among the s bands, which pull its lower mark down to −13.2 eV, and can pull its centre too, which comes out at −6.20 eV, so neither is given as a value.", "The rest of the states lies in shells that aren't named, such as most elements' outer s, or in no orbital, as between the atoms. At the conduction-band bottom it is so large that the named shells are a poor description.", "The remaining notes are on the crystal's structure and ground state.", "Another structure of this formula is level with the crystal within the error of its estimate. The estimate rests on a stored DFT result in VASP's r²SCAN, shifted by a fit to the scale of our DFT code's r²SCAN. Only the shift depends on a structure that a learned potential relaxed."]}, "run_times": {"this_property": ["Our DFT code, r²SCAN single point with density of states (10 atoms, 10×10×10 k-mesh, 21×21×21 k-mesh for the density of states): 15 s on 16 vCPUs (AMD EPYC)."]}}